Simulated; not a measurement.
{"formula": "Ba4SnAs4", "space_group": "P4_2/nmc", "property": "relaxed structure and formation energy", "method": {"name": "r²SCAN+rVV10", "program": "dft", "known_error": "On compounds with a large volume per atom in our tests, it missed measured formation enthalpies by 0.06 eV per atom and volumes by 1.7% on average. Its competing phases and elements may have used any of our builds. Put on one zero, their energies agreed within 0.13 meV per atom in nine of ten, but about one magnetic run in fifty ended in another state."}, "notes": ["A learned potential took the relaxation's first steps, and DFT finished it. No distortion of lower symmetry was looked for, except any that an order of spins or orbitals brings, so the crystal may be unstable against one.", "The values with spin–orbit coupling rest on a further run, with no atom moved. All the others leave it out.", "The hull is built from a list of measured and predicted phases of these elements, in the same method. Most of those were relaxed by a learned potential and then loosely by DFT, which in a few left the potential's cell as it was.", "The formation energy is relative to bcc Ba, grey Sn and grey As."], "caution": "Some of these results are doubtful; see the notes after them.", "structure": {"origin_choice": 2, "cell": {"a": 9.484, "c": 7.001}, "sites": [["Ba", "8g", 0.25, 0.0196, 0.571], ["Sn", "2a", 0.75, 0.25, 0.75], ["As", "8g", 0.25, 0.5197, 0.041]], "relaxed_in": "r²SCAN+rVV10", "before_relaxation": {"source": "a calculated one from the Alexandria database", "space_group": "P4_2/nmc", "origin_choice": 2, "cell": {"a": 9.585, "c": 7.112}, "sites": [["Ba", "8g", 0.25, 0.0189, 0.5723], ["Sn", "2a", 0.75, 0.25, 0.75], ["As", "8g", 0.25, 0.5194, 0.0397]]}}, "values": {"formation_energy_eV_per_atom": -1.188, "energy_above_hull_meV_per_atom": 24, "cohesive_energy_eV_per_atom": 3.92, "band_gap_eV": 0.49, "gap_is_direct": true, "least_direct_gap_eV": 0.49, "density_g_per_cm3": 5.1, "volume_Å3_per_atom": 34.98, "magnetic_order": "none", "formation_energy_with_spin_orbit_eV_per_atom": -1.189, "band_gap_with_spin_orbit_eV": 0.45, "least_direct_gap_with_spin_orbit_eV": 0.45, "dimensions_of_bonding": 3, "is_polar": false, "nearest_neighbours_Å": {"Sn–As": 2.63, "Ba–As": 3.31}, "neighbours": {"Ba": "6 As at 3.31 to 3.73 Å and 1 Sn at 3.40 Å [BaAs₆ octahedron, uneven bonds, angles 73 to 99°]", "Sn": "4 As at 2.63 Å and 4 Ba at 3.40 Å [SnAs₄ tetrahedron]", "As": "1 Sn at 2.63 Å and 6 Ba at 3.31 to 3.73 Å"}, "lowest_mixture_of_other_formulas": [{"formula": "Ba14Sn3As12", "space_group": "R3", "share_of_atoms": 0.569, "formation_energy_eV_per_atom": -1.263, "structure_is_by_analogy": true}, {"formula": "Ba5Sn2As6", "space_group": "Pbam", "share_of_atoms": 0.34, "formation_energy_eV_per_atom": -1.119, "structure_is_by_analogy": true}, {"formula": "Ba3As4", "space_group": "Fdd2", "share_of_atoms": 0.091, "formation_energy_eV_per_atom": -1.213, "structure_is_by_analogy": true}], "energy_above_that_mixture_meV_per_atom": 22}, "notes_on_the_results": {"notes": ["With a gap as narrow as this crystal's, r²SCAN+rVV10 can put the wrong valley lowest, as it does in Ge.", "Through its 6 As, Ba shares a face with 1 Sn, edges with 12 Ba, and corners with 6 Ba (Ba–As–Ba 167 to 168°) and 3 Sn. Through its 4 As, Sn shares faces with 4 Ba, and corners with 12 Ba.", "The crystal lies 24 meV per atom above another structure of this formula, one built by analogy with a form of Ba₄GeAs₄, in space group P-43n. That structure has a formation energy of −1.212 eV per atom and 34.9 Å³ per atom, and is listed with 72 atoms in its primitive cell. On its own mesh of k-points, that structure's gap is 1.1 eV in r²SCAN+rVV10.", "The relaxed crystal is itself among the listed phases, one from Alexandria.", "No moments survive from a start with parallel spins.", "The band gap is direct, at Γ.", "In r²SCAN+rVV10, a gap as narrow as this crystal's is often half the real one, or less."]}, "run_times": {"relaxation_and_ground_state": ["The learned potential PET-MAD, first guess at the structure, which DFT may not use (18 atoms): 13 s on 4 vCPUs (AMD EPYC).", "r²SCAN+rVV10 single point, 3 runs (18 atoms): from 21 s (24 k-points) to 36 s (16 k-points, spin-polarised) on 4 vCPUs (AMD EPYC), summing to 91 s.", "r²SCAN+rVV10 relaxation (18 atoms, 36 k-points, 5 steps): 13 s on 16 vCPUs (AMD EPYC).", "r²SCAN+rVV10 single point with band energies (18 atoms, 54 k-points, bands at 43 k-points): 21 s on 16 vCPUs (AMD EPYC).", "r²SCAN+rVV10 single point with band energies (18 atoms, 54 k-points, bands at 3 k-points): 29 s on 4 vCPUs (AMD EPYC).", "r²SCAN+rVV10+SOC single point with band energies (18 atoms, 24 k-points, bands at 11 k-points): 35 s on 16 vCPUs (AMD EPYC).", "Together these used 27 vCPU-minutes."]}}